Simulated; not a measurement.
{"formula": "PbBPO5", "space_group": "P3_121", "property": "phonon spectrum", "method": {"name": "harmonic phonons by finite displacements in r²SCAN", "program": "Our DFT code for the forces and phonopy 4.13 for the interpolation, with our own scripts for the force constants and sums", "known_error": "In our tests of r²SCAN, 11 of 136 crystals with a measured structure had an imaginary mode, and in 7 crystals whose lowest mode was at 20i to 73i cm⁻¹, VASP's lay within 9 cm⁻¹ of it."}, "notes": ["The force constants are from frozen waves at 4 distinct wavevectors, on a superlattice that is at least 13 Å across.", "The LO–TO splitting is from Born charges and ε∞ found by perturbation theory in our DFT code with r²SCAN.", "The optical frequencies at Γ are without the shift of the longitudinal modes.", "The zone's boundary is listed only where a wave doubles the cell.", "The dispersion's lines are in the reciprocal axes of the conventional cell, and run from Γ up to the wave that doubles the primitive cell. A point with * is interpolated, which is least sure for the lowest branches, and can make a real mode imaginary. At ζ = 0 the longitudinal modes have their shift for that direction.", "A negative frequency is an imaginary one.", "The vibrations are calculated without spin–orbit coupling, which can shift them with such heavy atoms.", "The remaining notes are on the crystal's structure and ground state.", "The gap in r²SCAN is typically 20 to 30% too narrow, by our tests.", "With spin–orbit coupling a gap in r²SCAN is usually too narrow, so it needn't be nearer the real one than the gap without."], "caution": "Some of these results are doubtful; see the notes after them.", "values": {"has_imaginary_modes": true, "most_imaginary_frequency_cm-1": -33, "most_imaginary_at": "Γ", "highest_frequency_cm-1": 1225, "optical_frequencies_at_gamma_cm-1": [-33, 53, 53, 57, 60, 60, 72, 72, 74, 89, 99, 99, 112, 133, 147, 147, 209, 209, 212, 251, 251, 263, 263, 263, 338, 354, 368, 368, 388, 388, 408, 459, 459, 506, 508, 508, 522, 534, 536, 536, 560, 560, 604, 647, 647, 669, 744, 744, 822, 863, 863, 866, 896, 896, 932, 946, 946, 988, 1013, 1013, 1039, 1073, 1073, 1081, 1146, 1146, 1146, 1172, 1172], "highest_longitudinal_frequency_at_gamma_cm-1": 1225, "frequencies_at_zone_boundary_cm-1": {"M": [30, 42, 44, 47, 48, 52, 64, 69, 72, 82, 87, 89, 105, 119, 120, 136, 141, 155, 160, 201, 206, 209, 236, 248, 263, 267, 277, 336, 354, 357, 365, 380, 391, 422, 449, 458, 505, 509, 509, 531, 536, 537, 538, 557, 559, 597, 650, 650, 669, 746, 750, 822, 864, 866, 869, 896, 902, 937, 959, 980, 988, 1020, 1036, 1041, 1071, 1082, 1095, 1144, 1153, 1159, 1172, 1178], "A": [37, 37, 48, 48, 53, 55, 67, 67, 79, 79, 91, 91, 105, 105, 110, 138, 143, 143, 205, 221, 221, 247, 250, 250, 282, 282, 283, 333, 333, 365, 378, 378, 396, 396, 408, 414, 505, 510, 510, 535, 535, 557, 566, 566, 586, 623, 623, 637, 664, 664, 802, 840, 840, 865, 888, 888, 915, 935, 938, 938, 995, 995, 1059, 1068, 1068, 1085, 1114, 1128, 1128, 1156, 1210, 1210], "L": [37, 41, 41, 53, 53, 65, 70, 79, 82, 85, 85, 106, 116, 116, 131, 138, 155, 174, 209, 220, 221, 232, 244, 257, 274, 287, 290, 333, 337, 358, 375, 378, 384, 388, 407, 416, 504, 514, 514, 536, 539, 547, 563, 564, 582, 610, 618, 636, 662, 662, 813, 844, 844, 864, 877, 881, 930, 934, 944, 950, 987, 996, 1059, 1065, 1073, 1091, 1116, 1128, 1133, 1150, 1186, 1205]}, "dispersion_cm-1": {"(ζ, 0, 0)": {"ζ = 0": [-33, 0, 0, 0, 53, 54, 57, 60, 62, 72, 74, 88, 89, 99, 112, 133, 147, 147, 163, 209, 210, 212, 251, 251, 263, 263, 263, 338, 354, 368, 368, 388, 393, 408, 459, 462, 506, 508, 518, 522, 534, 536, 537, 560, 561, 604, 647, 652, 669, 744, 754, 822, 863, 866, 867, 896, 907, 932, 946, 988, 998, 1013, 1039, 1054, 1073, 1081, 1084, 1146, 1146, 1156, 1172, 1189], "ζ = 1/4*": [7, 32, 33, 48, 50, 53, 61, 64, 68, 75, 81, 88, 102, 111, 120, 139, 144, 152, 161, 206, 209, 211, 244, 247, 258, 262, 267, 337, 353, 364, 366, 387, 390, 414, 457, 459, 508, 509, 510, 530, 534, 535, 537, 560, 560, 601, 648, 651, 669, 744, 752, 822, 865, 865, 867, 896, 904, 935, 951, 988, 991, 1016, 1038, 1047, 1072, 1080, 1090, 1142, 1152, 1157, 1172, 1184], "ζ = 1/2": [30, 42, 44, 47, 48, 52, 64, 69, 72, 82, 87, 89, 105, 119, 120, 136, 141, 155, 160, 201, 206, 209, 236, 248, 263, 267, 277, 336, 354, 357, 365, 380, 391, 422, 449, 458, 505, 509, 509, 531, 536, 537, 538, 557, 559, 597, 650, 650, 669, 746, 750, 822, 864, 866, 869, 896, 902, 937, 959, 980, 988, 1020, 1036, 1041, 1071, 1082, 1095, 1144, 1153, 1159, 1172, 1178]}, "(ζ, ζ, 0)": {"ζ = 0": [-33, 0, 0, 0, 53, 54, 57, 60, 62, 72, 74, 88, 89, 99, 112, 133, 147, 147, 163, 209, 210, 212, 251, 251, 263, 263, 263, 338, 354, 368, 368, 388, 393, 408, 459, 462, 506, 508, 518, 522, 534, 536, 537, 560, 561, 604, 647, 652, 669, 744, 754, 822, 863, 866, 867, 896, 907, 932, 946, 988, 998, 1013, 1039, 1054, 1073, 1081, 1084, 1146, 1146, 1156, 1172, 1189], "ζ = 1/3*": [28, 39, 43, 43, 50, 55, 55, 69, 69, 80, 83, 99, 99, 111, 118, 118, 144, 144, 157, 203, 203, 206, 253, 253, 269, 269, 283, 335, 359, 359, 359, 383, 383, 425, 453, 453, 506, 506, 507, 535, 535, 537, 540, 558, 558, 596, 650, 650, 669, 748, 748, 822, 866, 867, 867, 900, 900, 939, 968, 968, 988, 1028, 1028, 1040, 1072, 1072, 1110, 1144, 1153, 1153, 1175, 1175], "ζ = 1/2": [30, 42, 44, 47, 48, 52, 64, 69, 72, 82, 87, 89, 105, 119, 120, 136, 141, 155, 160, 201, 206, 209, 236, 248, 263, 267, 277, 336, 354, 357, 365, 380, 391, 422, 449, 458, 505, 509, 509, 531, 536, 537, 538, 557, 559, 597, 650, 650, 669, 746, 750, 822, 864, 866, 869, 896, 902, 937, 959, 980, 988, 1020, 1036, 1041, 1071, 1082, 1095, 1144, 1153, 1159, 1172, 1178]}, "(0, 0, ζ)": {"ζ = 0": [-3, 0, 0, 0, 53, 53, 57, 60, 60, 72, 72, 75, 99, 99, 109, 132, 147, 147, 166, 209, 209, 212, 251, 251, 263, 263, 263, 345, 354, 368, 368, 388, 388, 408, 459, 459, 508, 508, 508, 522, 536, 536, 560, 560, 567, 607, 647, 647, 669, 744, 744, 825, 863, 863, 894, 896, 896, 932, 946, 946, 1013, 1013, 1037, 1039, 1073, 1073, 1081, 1146, 1146, 1172, 1172, 1225], "ζ = 1/4*": [28, 30, 42, 50, 53, 58, 59, 63, 67, 70, 76, 91, 98, 105, 116, 142, 147, 150, 191, 211, 215, 218, 240, 251, 264, 270, 277, 335, 358, 360, 369, 388, 393, 398, 438, 440, 506, 508, 512, 525, 540, 547, 550, 578, 578, 597, 640, 654, 668, 684, 787, 829, 853, 865, 889, 891, 908, 934, 940, 943, 996, 1010, 1042, 1061, 1071, 1077, 1096, 1133, 1145, 1158, 1192, 1221], "ζ = 1/2": [37, 37, 48, 48, 53, 55, 67, 67, 79, 79, 91, 91, 105, 105, 110, 138, 143, 143, 205, 221, 221, 247, 250, 250, 282, 282, 283, 333, 333, 365, 378, 378, 396, 396, 408, 414, 505, 510, 510, 535, 535, 557, 566, 566, 586, 623, 623, 637, 664, 664, 802, 840, 840, 865, 888, 888, 915, 935, 938, 938, 995, 995, 1059, 1068, 1068, 1085, 1114, 1128, 1128, 1156, 1210, 1210]}}, "density_of_states": {"bin_width_cm-1": 100, "percent_of_modes": [16, 9, 12, 9, 4, 14, 5, 1, 8, 8, 7, 7, 1], "percent_imaginary": "<0.1"}, "mean_frequency_cm-1": null, "zero_point_energy_meV_per_atom": null, "vibrational_entropy_J_per_K_mol_atoms": null, "isochoric_heat_capacity_J_per_K_mol_atoms": null}, "structure": {"cell": {"a": 6.929, "c": 6.875}, "sites": [["Pb", "3a", 0.3897, 0, "1/3"], ["B", "3a", 0.902, 0, "1/3"], ["P", "3b", 0.4009, 0, "5/6"], ["O", "3b", 0.9564, 0, "5/6"], ["O", "6c", 0.1381, 0.5824, 0.3102], ["O", "6c", 0.1473, 0.3328, 0.0396]], "relaxed_in": "r²SCAN", "starting_structure": "a calculated one from the Materials Project"}, "ground_state": {"method": "r²SCAN", "program": "our DFT code", "energy_above_hull_meV_per_atom": 0, "magnetic_order": "none"}, "notes_on_the_results": {"notes": ["There are imaginary modes at 1 of the 4 wavevectors that were calculated. The lowest calculated mode is 33i cm⁻¹ at Γ. It has 82% of its kinetic energy on O and 14% on Pb. O moves furthest. So the crystal would distort at 0 K, unless zero-point motion prevents it. Heat can make such a structure stable, which harmonic phonons can't show.", "The sums over the modes don't count as values, since they need every mode to be real. With every imaginary mode taken as a real one of the same size, the sums over the zone give a mean frequency of 517 cm⁻¹, a zero-point energy of 96.2 meV per atom, and at 298 K an entropy of 18.6 and a heat capacity of 15.4 J/(K·mol of atoms). The lowest gap in the spectrum runs from 295 to 328 cm⁻¹."]}, "run_times": {"this_property": ["Our DFT code, r²SCAN single point (24 atoms, 48 k-points): 17 s on 4 vCPUs (AMD EPYC).", "Our DFT code, r²SCAN single point, 116 runs: from 7 s (24 atoms, 48 k-points) to 23 s (48 atoms, 24 k-points) on 16 vCPUs (AMD EPYC), summing to 29 min.", "Our DFT code, r²SCAN DFPT permittivity and Born charges with their ground state (24 atoms, 48 k-points, further k-points of its own for the field's response): 13 s on 16 vCPUs (AMD EPYC).", "phonopy, phonon spectrum and thermal properties from given force constants (24 atoms): 7 s on 4 vCPUs (AMD EPYC).", "phonopy, phonon density of states from given force constants (24 atoms): 4 s on 4 vCPUs (AMD EPYC).", "phonopy, phonon dispersion from given force constants (24 atoms): 2 s on 4 vCPUs (AMD EPYC).", "Together these used 7.8 vCPU-hours."]}}